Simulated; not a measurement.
{"film": "amorphous In–Ga–Zn oxide (In:Ga:Zn = 1:3:6)", "atoms_in_a_cell": {"In": 7, "Ga": 21, "Zn": 42, "O": 84}, "method": "Plane-wave PAW calculations in our DFT code, on periodic amorphous cells of about 72 metal atoms, which a learned potential quenched and r²SCAN relaxed. The other methods are single points there, and the nuclei are at rest. DD-PBE0 has 1/ε∞ of exact exchange, and HISS is a double range-separated hybrid. DD-RSH-CAM has Thomas and Fermi's range here, counting the d shells, which isn't fitted to ε(q) as the published method's is. In the gaps that share is 0.288 and that range 1.29 Å⁻¹, while for ε∞ DD-PBE0's share is 1.11 over r²SCAN's ε∞ of the cell. The structures are from the one k-point (¼, ¼, ¼), and the levels and masses from a 2×2×2 mesh that includes Γ. Permittivities are by perturbation theory, with the field on a shifted 2×2×2 mesh. The middle of the smooth cutoff is at 540 eV, or 510 in the hybrids and 570 in TASK, and the ageing's trials were at 330.", "film's_making": "The film is modelled by 8 cubic, periodic and stoichiometric cells of 154 atoms, with no surface and no hydrogen of their own. A learned potential cooled each from a melt, at 10 K/ps from 1,900 to 700 K, at no pressure. r²SCAN relaxed the cells to zero pressure, though a cube keeps a shear stress of about 1 GPa, and aged them: it put a vacancy (neutral, and +2) or a proton at each O, or a hydride beside each metal atom, relaxed, undid that and relaxed again, and kept any form that was over 0.04 eV lower with no O–O or metal–metal bond. A wider search can still find lower ones. A sputtered or ALD film isn't made so, and its structure may differ.", "definitions": "The gap is from the highest filled level to the lowest empty one. The former is a localised tail state, so it isn't a Tauc gap. An edge's zero is the electrostatic potential within 0.5 Å of the O nuclei, less the free atom's, as a mean. It depends on the PAW datasets, so only changes between films in one method mean anything. Those aren't band offsets, since the zero moves with O's neighbours, as a core level does. The mass is the mean of three at the conduction band's minimum, with no carriers. The ions' part is harmonic and at fixed strain, and one soft mode can raise it greatly, so a film's is its cells' median. A metal atom is bonded to each O within 2.65 Å for In, 2.4 for Ga and 2.5 for Zn. The number of atoms that a state is spread over is the inverse of the sum of their shares' squares. Bragg strength is the mean of the three largest |⟨exp(ik·r)⟩|², and crystal-like atoms are counted by Steinhardt's q₆, each for the more ordered of the cations and the anions. A cell that passed 0.35 or 25% was dropped.", "known_errors": "In one cell of InGaZnO₄, Γ alone gave gaps within 0.05 eV (1.1%) of this mesh's in r²SCAN, TASK, HSE06, PBE0, DD-RSH-CAM and G₀W₀, and finer meshes raised r²SCAN's ε∞ by 0.4%. G₀W₀'s gap there, at Γ, was 21% wider from HSE06 than from r²SCAN. Before any ageing, eight cells of InGaZnO₄ that were three times as large had mean gaps at Γ 11 ± 4% narrower in r²SCAN and 7 ± 2% in HSE06 than eight of this size (with standard errors). So the gap isn't converged in size, probably since a larger cell holds a deeper tail state. In r²SCAN those cells were 1.3 ± 0.8% denser, and their mean bonds 0.1 to 0.2% longer. For ten cells drawn at random across the films, r²SCAN in VASP (at 600 eV, with its own PAW datasets) gave gaps at Γ 1.2 to 2.7% narrower than our DFT code's, and pressures of 0.8 to 1.1 GPa, which our DFT code's stiffnesses turn into 0.8 to 1.2% more volume. With harder datasets, at 750 eV and Γ alone, one of them had −0.6 GPa.", "lab_check": "Against measured films, r²SCAN's densities of InGaZnO₄, In₂O₃ and Ga₂O₃ were 2.3% off and the peaks of six bond lengths 0.9% (root mean squares), within our bars of 5 and 2%. Ten measured gaps, of eight compositions from In:Ga:Zn 1:0:1 to Ga₂O₃, were compared with the nearest of ours. On average HSE06's were 21% too narrow, which misses our bar of 15%, r²SCAN's 56%, TASK's 25% and those of G₀W₀ on r²SCAN 6%, while HISS's were 8% too wide, DD-PBE0's 9% and DD-RSH-CAM's 34%. A measured gap is an extrapolated onset, which leaves out the tail states that set these. HSE06's changes with composition were off by 18% of the measured changes (0.14 eV), within our bar of 50%. With no bar set, for InGaZnO₄ and Ga₂O₃ the root of DD-PBE0's ε∞ was 3 to 5% under the refractive index at 620 to 980 nm, and that ε∞ with the ions' part was 1 and 10% over the static permittivity. The masses and edges weren't checked.", "cell": 8, "structure_in_r²SCAN": {"cube's_side_Å": 12.4841, "positions_Å": ["In 5.762 7.168 10.396", "In 12.094 9.246 3.075", "In 8.211 11.661 7.038", "In 12.367 3.916 9.808", "In 5.808 9.186 5.881", "In 7.943 7.533 7.632", "In 10.714 6.967 1.329", "Ga 0.932 0.079 9.727", "Ga 11.518 11.815 12.246", "Ga 0.220 0.355 2.307", "Ga 8.813 8.826 3.371", "Ga 1.178 3.257 3.178", "Ga 9.627 1.203 1.828", "Ga 3.670 2.565 5.051", "Ga 9.920 2.078 7.340", "Ga 9.509 4.703 9.097", "Ga 5.666 8.783 2.422", "Ga 5.510 12.458 5.215", "Ga 11.529 5.111 4.257", "Ga 5.510 10.367 12.272", "Ga 1.883 5.806 5.356", "Ga 10.457 7.540 5.708", "Ga 3.717 1.623 9.514", "Ga 8.541 2.832 11.778", "Ga 3.610 7.519 0.074", "Ga 4.959 11.521 8.195", "Ga 8.305 12.005 12.041", "Ga 0.549 9.399 9.247", "Zn 10.358 9.803 7.626", "Zn 8.848 4.762 5.974", "Zn 6.220 4.715 0.559", "Zn 1.736 11.134 4.170", "Zn 6.240 3.852 3.802", "Zn 2.263 11.477 0.792", "Zn 0.552 8.887 6.061", "Zn 2.539 0.403 6.628", "Zn 8.178 1.628 4.536", "Zn 2.160 6.913 10.257", "Zn 8.568 6.047 12.030", "Zn 6.739 2.504 6.711", "Zn 7.373 11.356 2.610", "Zn 6.634 1.723 1.560", "Zn 1.128 5.159 0.151", "Zn 3.341 4.398 10.982", "Zn 7.412 10.152 9.549", "Zn 6.923 1.113 9.641", "Zn 12.101 5.791 7.458", "Zn 11.353 3.728 0.523", "Zn 11.096 2.098 4.407", "Zn 9.936 9.328 10.906", "Zn 1.453 2.156 12.235", "Zn 12.152 11.933 6.779", "Zn 3.869 3.043 1.674", "Zn 4.203 12.414 2.795", "Zn 0.557 9.028 12.247", "Zn 4.289 0.955 12.155", "Zn 4.722 6.416 6.841", "Zn 3.198 10.098 10.698", "Zn 2.690 3.996 7.697", "Zn 3.206 8.448 4.430", "Zn 1.210 6.808 2.447", "Zn 10.328 11.437 4.351", "Zn 3.895 5.891 2.478", "Zn 8.853 4.245 2.679", "Zn 11.293 6.809 10.822", "Zn 5.701 4.226 8.854", "Zn 10.027 12.382 9.672", "Zn 7.251 6.726 4.359", "Zn 0.504 2.381 6.973", "Zn 3.241 8.871 7.961", "O 0.714 4.114 7.901", "O 3.850 0.712 4.872", "O 5.219 4.509 2.201", "O 0.445 10.848 0.355", "O 3.775 3.478 9.228", "O 10.716 5.644 5.870", "O 0.331 1.681 3.589", "O 6.982 10.972 11.347", "O 2.423 2.446 6.416", "O 2.653 6.584 3.844", "O 11.715 5.676 12.415", "O 2.485 6.182 1.050", "O 4.951 8.740 11.627", "O 5.412 3.100 5.377", "O 0.607 0.680 8.044", "O 3.268 3.033 12.334", "O 8.091 0.238 1.262", "O 9.435 10.455 9.300", "O 3.303 5.209 6.347", "O 9.855 11.010 12.003", "O 6.693 5.992 11.798", "O 3.012 3.206 3.424", "O 0.756 4.432 4.630", "O 10.254 11.384 6.329", "O 7.569 9.657 6.908", "O 8.504 1.073 10.970", "O 8.935 7.625 4.762", "O 7.111 0.638 5.915", "O 1.477 5.149 10.662", "O 10.521 3.753 3.612", "O 2.791 11.213 2.630", "O 11.335 8.980 5.032", "O 4.911 9.224 4.025", "O 6.138 10.288 1.496", "O 9.743 7.591 11.755", "O 3.912 8.219 6.364", "O 1.567 0.813 1.134", "O 10.500 3.212 8.649", "O 6.891 2.980 0.067", "O 9.099 5.616 1.390", "O 11.929 8.727 10.585", "O 1.443 9.144 4.312", "O 5.374 6.028 8.640", "O 2.182 1.200 10.494", "O 4.763 1.283 1.490", "O 7.772 4.927 4.348", "O 7.227 7.972 2.872", "O 7.612 2.614 2.975", "O 7.267 8.248 9.464", "O 12.329 9.895 7.638", "O 0.696 6.878 6.278", "O 4.516 7.599 1.682", "O 12.138 11.367 3.367", "O 1.768 8.068 8.817", "O 6.730 2.736 8.575", "O 11.860 6.492 3.150", "O 4.281 10.046 9.033", "O 9.753 0.834 3.644", "O 0.232 8.147 1.411", "O 3.869 0.511 8.048", "O 8.634 10.597 3.806", "O 11.187 5.685 9.249", "O 8.686 2.808 6.134", "O 10.191 8.802 2.199", "O 3.900 11.355 12.130", "O 11.202 0.492 1.177", "O 8.431 5.429 7.815", "O 9.117 0.692 8.207", "O 5.067 11.099 6.373", "O 5.156 1.108 10.503", "O 11.356 1.700 6.244", "O 6.723 11.827 8.666", "O 6.441 7.132 6.128", "O 9.015 4.367 10.850", "O 2.307 8.498 11.621", "O 12.289 2.848 11.501", "O 11.730 12.473 10.537", "O 9.670 2.763 0.819", "O 10.005 7.927 7.459", "O 1.365 11.624 5.908", "O 3.913 6.292 11.111", "O 0.625 3.811 1.536", "O 6.023 12.346 3.490", "O 1.537 10.820 9.885"], "greatest_shear_stress_from_being_held_cubic_GPa": 1.0}, "network_in_r²SCAN": {"percent_of_atoms_by_their_number_of_bonds": {"In": {"5": 86, "6": 14}, "Ga": {"4": 95, "5": 5}, "Zn": {"3": 7, "4": 86, "5": 7}, "O": {"3": 56, "4": 44}}, "bonds'_quartiles_Å": {"In–O": [2.104, 2.144, 2.184], "Ga–O": [1.829, 1.848, 1.871], "Zn–O": [1.932, 1.98, 2.03]}, "percent_of_linked_polyhedra_that_share": {"a corner": 91, "an edge": 9, "a face": 0}, "radius_of_a_cell's_widest_void_to_the_nuclei_Å": 2.6, "Bragg_strength": 0.14, "percent_of_crystal-like_atoms": 0, "mean_Bader_charges_e": {"In": 1.93, "Ga": 1.94, "Zn": 1.3, "O": -1.3}}, "edge_states_in_HSE06": {"highest_filled": {"atoms_that_it_is_spread_over": 7, "percent_on": {"In": 0, "Ga": 1, "Zn": 18, "O": 81}}, "lowest_empty": {"atoms_that_it_is_spread_over": 139, "percent_on": {"In": 8, "Ga": 12, "Zn": 32, "O": 48}}}, "warnings_on_these_values": ["permittivities: soft_polar_mode"], "values": {"gap, in eV": {"r²SCAN": 1.4, "TASK": 2.38, "HSE06": 2.58, "HISS": 3.5, "DD-PBE0": 3.66, "DD-RSH-CAM": 4.47, "G₀W₀ on r²SCAN": 3.12}, "valence edge against a reference at the O atoms, in eV": {"r²SCAN": -9.98, "TASK": -10.45, "HSE06": -10.85, "HISS": -11.87, "DD-PBE0": -11.54, "DD-RSH-CAM": -12.39}, "conduction edge against a reference at the O atoms, in eV": {"r²SCAN": -8.59, "TASK": -8.07, "HSE06": -8.27, "HISS": -8.37, "DD-PBE0": -7.89, "DD-RSH-CAM": -7.92}, "electron's effective mass, in m₀": {"r²SCAN": 0.248, "TASK": 0.307, "HSE06": 0.278}, "optical permittivity ε∞": {"r²SCAN": 3.92, "DD-PBE0": 3.46}, "ions' part of the static permittivity": {"r²SCAN": 8.0}, "density, in g/cm³": {"r²SCAN": 5.43}, "mean In–O bond, in Å": {"r²SCAN": 2.152}, "mean Ga–O bond, in Å": {"r²SCAN": 1.857}, "mean Zn–O bond, in Å": {"r²SCAN": 1.996}, "mean number of bonds of In": {"r²SCAN": 5.14}, "mean number of bonds of Ga": {"r²SCAN": 4.05}, "mean number of bonds of Zn": {"r²SCAN": 4.0}, "mean number of bonds of O": {"r²SCAN": 3.44}}, "ageing_in_r²SCAN": {"trials": 325, "of_which_lowered_the_cell": 3, "lower_forms_taken": 1, "each_cell's_fall_in_energy_eV": [0.08], "like_trials_afterwards_at_random_sites": 24, "falls_of_over_0.04_eV_in_those": []}, "note_on_the_runs": "A run of the ageing, or of its test, holds dozens to hundreds of relaxations, of which only the longest gives the steps and atoms below. A figure in a warning there is one run's.", "run_times": ["anneals by molecular dynamics, and relaxations with a learned potential, and not DFT, 7 runs (154 atoms): 130 to 1,125 s each on one shared H100.", "r²SCAN relaxation of the atoms and the volume, in our DFT code (154 atoms): 50 s on 16 vCPUs (AMD EPYC).", "r²SCAN relaxations that age the cell, in our DFT code (155 atoms): 1,060 s on one H200.", "r²SCAN relaxation of the atoms and the volume, in our DFT code (154 atoms): 10 s on one H200.", "permittivities by perturbation theory, in r²SCAN and then DD-PBE0, in our DFT code (154 atoms): 143 s on one H200.", "single points in r²SCAN, TASK, HSE06, HISS, DD-PBE0, DD-RSH-CAM, with the search for lower states, in our DFT code (154 atoms): 137 s on one H200.", "G₀W₀ on r²SCAN, in our DFT code (154 atoms): 32 s on one H200.", "effective masses by perturbation theory, in r²SCAN, TASK and HSE06, in our DFT code (154 atoms): 23 s on one H200.", "r²SCAN relaxations that test the cell's ageing, in our DFT code (153 atoms): 87 s on one H200."]}